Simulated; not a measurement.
{"material": "amorphous SiO₂/largely crystalline HfO₂ with an oxide layer of 50% Ac and 50% Sn", "family": "dipole layers between amorphous silica and largely crystalline hafnia", "design": {"dopant": "Ac", "codopant": "Sn", "share": 50}, "added_cations_1e14_per_cm2": {"Ac": 3.63, "Sn": 3.63}, "method": "Learned potentials made this structure. NEP89 quenched the two films, and PET-MAD relaxed them, and then, with every mass set to 25 u, melted the middle of the stack at 5000 K, held it at 3200 K for 4.5 ps, cooled it to 1400 K in 9 ps and then to 100 K, and relaxed it. r²SCAN in our DFT code at 500 eV (PAW, Γ point, dipole correction) then relaxed it for up to 12 steps, towards 0.12 eV/Å. Atoms tagged 0 stayed where the potentials put them, and those tagged 2 moved as one body. The undoped stacks' and crystalline oxides' values were calculated beforehand in our DFT code, with the same PAW files. A threshold shift is the vacuum step of a blank, which is the same stack with a layer of HfO₂, less this stack's.", "check_against_measurements": {"summary": "This method missed its check against measured shifts twice. At first, against the stack with no layer, only three of La, Al, Y, Mg and Sc had the right sign, where four were asked. The blank was brought in after that, and Ti, Ta, Sr and three lanthanides were tried, the last with Y standing in for them in the melt. Differences between layers were then 0.32 V off (root mean square), where 0.25 was allowed and predicting no change gives 0.44. Against the blank, ten of the 11 shifts were too negative, and two of the three measured as positive weren't reproduced. The most negative shift was about twice the largest reported for it, and for the four new elements with negative measured shifts, differences were no better than predicting none. So the check supports a large change's direction, and not its size. Most measured doses are unknown, and two values are inferred from abstracts. The other elements, and the gap, thickness and energy, are unchecked.", "properties": {"threshold shift": {"bar": "missed, with differences between layers 0.32 V off, where 0.25 was allowed and predicting no change gives 0.44, and two of three measured positive shifts not reproduced", "least_change_taken_as_resolved": "0.75 V"}}}, "limits": "There is no silicon channel, gate metal or fixed charge, and the layer was put at the interface by hand. The potentials have no explicit long-range electrostatics. PET-MAD's energies favour large dipoles more than r²SCAN's do, so it probably exaggerates differences between layers. The slab's free faces can set its gap. The melt's height is fixed by an assumed volume for each oxide, which the added thickness mostly repeats.", "zero_of_the_shifts": "The blank only adds HfO₂ to HfO₂, which should shift nothing, yet its vacuum step lies 0.26 ± 0.05 V from that of the stack with no layer, for an unknown cause. So the zero of these shifts is unsure by about that much, and those from the blank were mostly more negative than the measured ones.", "cells": 111, "threshold_shift_V": {"mean": -0.503, "standard_error": 0.077}, "added_thickness_angstrom": {"mean": 3.063, "standard_error": 0.027}, "slab_gap_r2SCAN_plus_HSE06_opening_eV": {"mean": 3.483, "standard_error": 0.082}, "energy_per_cation_from_crystalline_oxide_eV": {"mean": -0.007, "standard_error": 0.034}, "single_cells_shifts_V": [-0.41, -1.79, -1.66, -0.52, 0.76, -0.62, -0.52, -0.87, -1.09, -0.24, -1.16, 0.26, -0.32, -1.02, -0.42, -2.19, -1.41, -0.42, -0.39, -0.96, -1.57, 0.25, 0.45, -0.2, -2.48, -0.51, 0.05, -0.41, -1.41, -2.41, -1.2, 0.99, -1.28, -1.09, -1.21, -1.11, -1.8, 0.79, 0.52, -1.05, 0.0, -0.81, 0.61, 0.13, -0.46, -1.41, -0.71, -0.0, -0.6, 0.49, -0.94, 0.57, 1.57, -0.89, 0.78, -0.46, -0.44, 0.52, 1.05, -0.66, 0.28, -0.68, 0.19, 1.08, -0.67, -1.76, -0.38, -0.78, -0.83, 0.03, -1.01, -2.0, -0.99, -0.34, -1.25, -0.16, -0.7, -1.43, -0.83, 1.12, -0.4, -0.94, 1.37, -0.95, -1.69, 0.25, -1.76, -0.62, -0.71, -0.19, -0.29, 0.46, -0.57, 0.04, -0.7, 0.27, -1.49, -0.84, -0.86, -0.53, -0.45, -0.28, -0.56, -0.35, 0.12, -0.74, -0.11, -1.08, -0.05, -0.49, 0.67], "report": "Means over 111 cells, each ± its standard error. Learned potentials melted, quenched and relaxed them, and r²SCAN relaxed their middles further.\nLeft out: 16 because the gap was under 0.2 eV; 1 because an atom of the melt reached an outer face.\nThreshold shift from the blank: −0.50 ± 0.08 V. Single cells scatter by 0.81 V, with quartiles of −1.00, −0.52 and +0.02 V.\nThat is a dipole of −0.18 ± 0.03 D for each added cation, counted positive where the hafnia's side is positive.\nFrom the stack with no layer, the shift would be −0.24 ± 0.07 V. The check against measurements didn't settle which zero is better.\nFormal ionic charges on the same atoms, with no electronic screening, would give −1.68 ± 0.45 V from the blank.\nIn 3 of the cells, HSE06 at fixed atoms moves the shift by −0.07 ± 0.02 V. That isn't included.\nNo measured shift was compared for Ac.\nNo measured shift was compared for Sn.\nAc: effective coordination number 5.8, with Ac–O bonds of 2.54 Å. Of its oxygens, 41% also bind Si and 56% Hf. Its depths have a standard deviation of 2.2 Å.\nSn: effective coordination number 4.8, with Sn–O bonds of 2.02 Å. Of its oxygens, 37% also bind Si and 52% Hf. Its depths have a standard deviation of 2.0 Å.\nAgainst the stack with no layer, Si–O–Si bridges change by −2.4 ± 0.2 a cell, and oxygens on just one Si by +4.9 ± 0.5. Against the blank, whose HfO₂ itself opens about two bridges, they change by −0.4 ± 0.2 and +0.9 ± 0.5.\nCells with an O–O bond: 4.\nThickness added to the stack with no layer: +3.06 ± 0.03 Å. The melt was held 3.09 Å taller, by an assumed 42.6 Å³ for each added cation with its oxygen, so this thickness mostly repeats an input.\nGap of the whole slab: 3.48 ± 0.08 eV, against 5.10 in the blank. It is r²SCAN's mean of 2.43 eV, plus the 1.05 eV that HSE06 adds in 3 of the cells.\nIn r²SCAN the highest filled state lies 94% on O, with 32% in the two unmelted outer layers. In r²SCAN the lowest empty state lies 57% on O, 34% on Sn, with 3% in the two unmelted outer layers. A state's shares are as our DFT code divides it among the atoms, and another division would give other shares.\nEnergy to take in a cation from Ac₂O₃ (space group 164, relaxed in r²SCAN in VASP) and SnO₂ (space group 136, relaxed in r²SCAN in VASP): −0.01 ± 0.03 eV. It includes what the fast quench leaves in the glass.\nr²SCAN's root mean square force on the melted atoms was 0.38 eV/Å before it relaxed them. The largest force left in a cell has a median of 0.29 eV/Å, and is at most 5.51.", "run_times": ["melt and quench of 2 cells with the learned potential PET-MAD, 64 runs (166 atoms): 2,729 to 7,114 s each on 4 vCPUs (AMD EPYC, Intel Xeon).", "r²SCAN relaxation in our DFT code, 127 runs (166 atoms): 375 to 3,554 s each on 16 vCPUs (AMD EPYC, Intel Xeon).", "HSE06 single point in our DFT code, 3 runs (166 atoms): 745 to 1,917 s each on 16 vCPUs (AMD EPYC, Intel Xeon)."]}